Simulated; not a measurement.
{"formula": "Ba2Rh3PdSb4", "space_group": "P-4m2", "property": "Bader charges", "method": {"name": "r²SCAN, with Bader's analysis of the density", "program": "our DFT code", "known_error": "In our tests on over 100 crystals, our DFT code's and VASP's mean charges of an element differed by 0.01 e in the median, and by about 0.3 e at most, in perchlorates, where our DFT code's match a calculation with all the electrons."}, "notes": ["Sites are numbered by element in the order of the structure's list, and are given only where an element's atoms differ by 0.05 e or more.", "A Bader charge is not an oxidation state: in a salt it's usually smaller, and in an alloy it also counts how the atoms share the space.", "Our own script averages the atoms' charges, and gives any maximum of the density on a bond between two like atoms of a non-metal or metalloid to those atoms.", "Electrons between the atoms, as in an electride, count as an atom's unless the density has a maximum there.", "The values leave out spin–orbit coupling."], "structure": {"cell": {"a": 4.733, "c": 10.491}, "sites": [["Ba", "2g", 0, 0.5, 0.2488], ["Rh", "1a", 0, 0, 0], ["Rh", "2g", 0, 0.5, 0.6176], ["Pd", "1b", 0.5, 0.5, 0], ["Sb", "1c", 0.5, 0.5, 0.5], ["Sb", "1d", 0, 0, 0.5], ["Sb", "2g", 0, 0.5, 0.8752]], "relaxed_in": "r²SCAN", "starting_structure": "a calculated one from the Alexandria database"}, "values": {"mean_charges_e": {"Ba": 1.27, "Rh": -0.71, "Pd": -0.51, "Sb": 0.02}, "charges_of_unlike_sites_e": {"Rh1": -0.57, "Rh2": -0.77, "Sb1": 0.08, "Sb2": 0.08, "Sb3": -0.04}, "mean_basin_volumes_Å3": {"Ba": 25.0, "Rh": 22.1, "Pd": 21.2, "Sb": 24.4}}, "ground_state": {"method": "r²SCAN", "program": "our DFT code", "energy_above_hull_meV_per_atom": 29, "magnetic_order": "none"}, "run_times": {"this_property": ["Our DFT code, r²SCAN single point with Bader charges (10 atoms, 384 k-points): 46 s on 4 vCPUs (AMD EPYC)."]}}